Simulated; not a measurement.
{"formula": "InAl(BO3)2", "space_group": "R-3", "property": "Seebeck coefficient against doping and temperature", "of": {"carriers": "holes"}, "method": {"name": "Boltzmann equation at a constant relaxation time, on r²SCAN's bands with spin–orbit coupling", "program": "The DFT code and BoltzTraP2 26.3.1", "known_error": "In our only tests with gaps over 1 eV in r²SCAN, on three oxides and TiCoSb, whose gaps reach 2.2 eV, it fell short of all 14 measured coefficients, typically by a third."}, "notes": ["BoltzTraP2 interpolated the bands from 287 k-points that symmetry leaves distinct, and misses further points near the edges by about 1 meV.", "Each mass is that of one parabolic band with as many holes and the same conductivity or Seebeck coefficient.", "The values without an axis are for grains of all orientations side by side.", "While one sign of carrier conducts, the coefficient depends on how the relaxation time changes with energy, and not on its length. The second set of values has scattering in proportion to the density of states, which in doped crystals missed measurements by more, nearly always falling short, and sometimes had the wrong sign.", "Doping only moves the Fermi level in the static crystal's bands, which is crude at 10²¹ per cm³. Phonon drag and polarons are left out, and whether the crystal can be so doped or so heated isn't calculated.", "The remaining notes are on the crystal's structure and ground state.", "The gap in r²SCAN is typically 20 to 30% too narrow, by our tests."], "caution": "Some of these results are doubtful; see the notes after them.", "values": {"net_doping_per_cm3": [1e+18, 1e+19, 1e+20, 1e+21], "seebeck_coefficient_microvolt_per_K": {"300 K": [779, 581, 384, 201], "600 K": [863, 664, 466, 270], "900 K": [894, 696, 498, 299]}, "seebeck_coefficient_with_scattering_by_density_of_states_microvolt_per_K": {"300 K": [704, 506, 311, 136], "600 K": [818, 620, 422, 233], "900 K": [870, 672, 474, 278]}, "seebeck_coefficient_by_axis_microvolt_per_K": {"a": {"300 K": [782, 584, 387, 203], "600 K": [863, 665, 467, 270], "900 K": [893, 695, 496, 298]}, "c": {"300 K": [770, 571, 375, 193], "600 K": [860, 662, 464, 269], "900 K": [898, 700, 502, 304]}}, "conductivity_over_relaxation_time_1e18_per_ohm_m_s": {"300 K": [0.0086, 0.086, 0.85, 8.2], "600 K": [0.0072, 0.072, 0.72, 7.0], "900 K": [0.0062, 0.062, 0.62, 6.1]}, "conductivity_over_relaxation_time_by_axis_1e18_per_ohm_m_s": {"a": {"300 K": [0.0098, 0.098, 0.98, 9.4], "600 K": [0.0084, 0.084, 0.83, 8.2], "900 K": [0.0072, 0.072, 0.72, 7.1]}, "c": {"300 K": [0.0062, 0.062, 0.61, 5.7], "600 K": [0.0049, 0.049, 0.49, 4.7], "900 K": [0.0042, 0.042, 0.42, 4.2]}}, "fermi_level_below_the_valence_band_top_eV": {"300 K": [-0.17, -0.11, -0.05, 0.02], "600 K": [-0.4, -0.28, -0.16, -0.03], "900 K": [-0.64, -0.47, -0.29, -0.1]}, "conductivity_mass_in_electron_masses": {"300 K": [3.3, 3.3, 3.3, 3.4], "600 K": [3.9, 3.9, 3.9, 4.0], "900 K": [4.5, 4.5, 4.5, 4.6]}, "seebeck_mass_in_electron_masses": {"300 K": [9.1, 9.2, 9.2, 9.7], "600 K": [8.7, 8.7, 8.7, 8.6], "900 K": [7.4, 7.4, 7.4, 7.3]}, "highest_power_factor_over_relaxation_time_1e10_W_per_m_K2_s": {"300 K": 33, "600 K": 51, "900 K": 55}, "doping_at_that_power_factor_per_cm3": {"300 K": 1e+21, "600 K": 1e+21, "900 K": 1e+21}, "seebeck_coefficient_at_that_power_factor_microvolt_per_K": {"300 K": 201, "600 K": 270, "900 K": 299}, "gap_of_these_bands_eV": 4.84}, "structure": {"cell": {"a": 4.647, "c": 14.637}, "sites": [["In", "3a", 0, 0, 0], ["Al", "3b", 0, 0, 0.5], ["B", "6c", 0, 0, 0.2421], ["O", "18f", 0.0233, 0.387, 0.9103]], "relaxed_in": "r²SCAN", "starting_structure": "a calculated one, made by putting other elements into a structure from the Materials Project or the Crystallography Open Database and relaxing it with the learned potential PET-OMat"}, "ground_state": {"method": "r²SCAN", "program": "dft", "energy_above_hull_meV_per_atom": 0, "magnetic_order": "none"}, "notes_on_the_results": {"notes": ["The bands have a gap of 4.84 eV, against a gap of 4.83 eV without spin–orbit coupling.", "Within 0.3 eV of their top, the valence bands have maxima at the zone-boundary point k = (0.5, 0, 0.5) (3 valleys), at Γ (one valley, shared by 2 bands, 0.07 eV lower) and at a point near k = (0.67, −0.35, 0.27) (6 valleys, 0.17 eV lower). Here k is in the reciprocal axes of the conventional cell. Valleys with a barrier of under 15 meV between them count as one.", "The highest power factor is sought among the dopings of 10¹⁷ to 10²¹ per cm³ that give the coefficient the carriers' own sign, and leave the Fermi level within 0.5 eV of the gap. At 300, 600 and 900 K it is still rising at one of those limits."]}, "run_times": {"this_property": ["r²SCAN+SOC single point with band energies, 2 runs (10 atoms, 100 k-points): 8 s (bands at 241 k-points) and 10 s (bands at 78 k-points) on 16 vCPUs.", "r²SCAN+SOC single point with band energies (10 atoms, 100 k-points, bands at 8 k-points): 15 s on 4 vCPUs (Intel Xeon).", "BoltzTraP2, band interpolation and Boltzmann transport (10 atoms, 6 bands, 287 irreducible k-points): 9 s on 4 vCPUs (AMD EPYC).", "BoltzTraP2, band interpolation and search for valleys (10 atoms, 6 bands, 287 irreducible k-points): 5 s on 4 vCPUs (AMD EPYC).", "Together these used 6.7 vCPU-minutes."]}}